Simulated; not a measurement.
{"subject": "Diffusion of one Nb adatom on Ni(111)", "series": ["Adatoms on Ni(111), in which the adatom changes", "Nb adatoms on metals' close-packed faces, in which the substrate's metal changes"], "substrate": "The cell has Ni₆₄ and one adatom, in 10.05 × 10.05 Å at 60°, and is 22.0 Å high. It was cut from the fcc crystal (a = 3.554 Å in RPBE), with close-packed rows along x, and its lowest 32 atoms are held. In RPBE the slab's moments of over 0.3 μB are all parallel. The clean slab was relaxed in each semilocal method, also from one random shake, which found nothing lower by over 0.02 eV. No other reconstruction was tried, whatever the real face does.", "method": {"RPBE": "Plane-wave PAW in the DFT code, with a cutoff of 420 eV (the middle of a smooth one), 3 × 3 k-points centred on Γ, Gaussian smearing of 0.15 eV extrapolated to zero, and a dipole correction. Spin is collinear, with a free moment. Each site and saddle is converged to 0.03 eV/Å on DFT's own forces, and each saddle's DFT curvature along its path is negative or nearly zero, unless a doubt says otherwise. Forces had an SCF tolerance of 1e-6 eV an atom, which is looser than the default. Each energy had the default, and the program's search for lower electronic states. In a magnetic slab that search keeps the order of the slab's moments.", "r²SCAN+rVV10": "Converged in the same way at its own lattice constant (-2.5%), with a cutoff of 510 eV. Its points began at RPBE's, and it had no search of its own for other sites or paths.", "search": "The learned potential PET-OMat-S v1.0.0, corrected to this case's 9 RPBE points, proposed the structures. From 6 unlike places it found 2 sites and traced 2 paths between sites, and 4 exchanges with one surface atom, of which DFT followed the lowest if it came within about 0.6 eV of the hops. Every energy here is DFT's, but which sites a saddle joins, and the stability of each point in other directions, rest on that corrected potential. An exchange that DFT didn't follow can still end far below the adatom's lowest site.", "left_out": "The energies have no zero-point or thermal part, and no spin–orbit coupling. The cell is neutral, and the surface has no defects but those named."}, "known_errors": ["Against 87 measured barriers on flat faces, mostly of metals, r²SCAN+rVV10's median error is 26% (0.08 eV), more often too high than too low, which misses our mark of 20%. Between cases that share an adatom or a substrate and differ by over 0.1 eV, it has the right order in 169 of 186 pairs, with a mean error of 47% of the mean difference. The measurements have errors too, and those of different laboratories sometimes differ severalfold. On the 67 that all three have, the median errors are 25% in r²SCAN+rVV10, 26% in PBEsol and 19% in RPBE.", "Against 26 measured adsorption energies of metal atoms, nearly all on metals, r²SCAN+rVV10's median error is 26% (0.53 eV; always guessing the measured median gives 15%), and it binds too strongly in 21. That misses our mark of 10%.", "A harder search from other starts, begun on another potential, was made for 24 random cases of this sort. It changed none of 31 barriers by over 0.03 eV, and 2 more had a value in only one of the searches. Rearranged structures are only met by chance, and it met one over 0.1 eV below the usual search's lowest in 1 of those cases. In one its lowest site was 1.6 eV (20%) higher.", "In 15 random cases on flat metals, two more layers with a finer k-mesh and more vacuum changed barriers by a mean of 0.01 eV (2% of their mean size) and at most 0.03 eV, and adsorption energies by a mean of 0.04 eV (1% or less of their mean size) and at most 0.14 eV. In 1 case the larger cell gave no barrier. In one more the two cells' lowest sites were unlike structures, 2.8 eV apart.", "In 11 random cases on flat metals, a wider cell changed barriers by a mean of 0.01 eV (3% of their mean size) and at most 0.07 eV, and adsorption energies by a mean of 0.04 eV (1% of their mean size) and at most 0.11 eV. In one more the two cells' lowest sites were unlike structures, 1.1 eV apart."], "meanings": "An adsorption energy is from the clean slab and the free atom, and is negative where the atom binds. A barrier for hopping is the highest saddle on the lowest route that was found from the adatom's lowest site to a copy of it, less that site's energy. A structure counts as rearranged, and not as a site, if an atom of the slab has left its place, or if the adatom lies over 2 Å below where it would touch the slab from above (by covalent radii).", "energies_eV": {"barrier for hopping, in the easiest direction": {"RPBE": 0.109, "r²SCAN+rVV10": 0.132}, "adsorption energy": {"RPBE": -5.069, "r²SCAN+rVV10": -5.312}}, "rates_per_second": {"about": "At 25, 100, 250 and 400 °C, for crossing one copy of that saddle from the site that its barrier counts from, by transition-state theory with no tunnelling or recrossing. Every method takes RPBE's prefactors, which treat the adatom alone, on a held slab, as a quantum harmonic oscillator. The prefactors haven't been checked against measurements, and an error of 0.1 eV in a barrier changes a rate 49-fold at 25 °C and 5.6-fold at 400 °C.", "hopping, in the easiest direction": {"prefactor": "3.0e12, 3.0e12, 3.0e12, 3.0e12 (from vibrations of 3.4, 3.4 and 6.7 THz at the site, and 3.9 and 6.7 THz across the saddle)", "RPBE": "4.3e10, 1.0e11, 2.7e11, 4.5e11", "r²SCAN+rVV10": "1.8e10, 4.9e10, 1.6e11, 3.1e11"}}, "routes_in_RPBE": {"barrier for hopping, in the easiest direction": "Routes of this height span the whole plane. On the corrected potential one of them has 2 moves, of 1.4 and 1.5 Å, and advances by (-2.5, 0.0) Å."}, "sites_and_saddles_in_RPBE": {"lowest site": {"place": "an hcp hollow (above an atom of the second layer)", "nearest_neighbours_A": "2 Ni at 2.25, 1 Ni at 2.26", "height_over_the_clean_slab's_outermost_atom_A": 1.64, "most_displaced_atom_of_the_slab": "Ni, by 0.11 Å", "adatom's_Bader_charge_e": 0.83, "adatom's_Hirshfeld_moment_muB_along_the_top_layer's": -0.27, "change_in_the_work_function_eV": -1.04, "atoms_around_the_adatom_A": "Nb 0.00 0.00 0.00; Ni -1.34 0.78 -1.63; Ni 0.01 -1.55 -1.63; Ni 1.36 0.78 -1.63; Ni -2.49 -1.44 -1.59; Ni 0.01 2.89 -1.59; Ni 2.51 -1.44 -1.59; Ni 0.01 0.00 -3.68; Ni -3.78 0.73 -1.63; Ni -1.26 -3.64 -1.63; Ni -2.51 2.93 -1.63; Ni 1.28 -3.64 -1.63; Ni 2.54 2.92 -1.63"}, "saddle of the hop": {"energy_over_the_lowest_site_eV": 0.109, "place": "0.3 Å from an fcc hollow (above no atom of the second layer)", "nearest_neighbours_A": "2 Ni at 2.23, 1 Ni at 2.34", "height_over_the_clean_slab's_outermost_atom_A": 1.68, "most_displaced_atom_of_the_slab": "Ni, by 0.13 Å", "adatom's_Bader_charge_e": 0.83, "adatom's_Hirshfeld_moment_muB_along_the_top_layer's": -0.38, "change_in_the_work_function_eV": -1.02, "adatom's_rough_share_of_the_motion_along_the_path": 0.75, "atoms_around_the_adatom_A": "Nb 0.00 0.00 0.00; Ni -0.31 1.42 -1.69; Ni 1.07 -0.98 -1.69; Ni -1.52 -0.88 -1.55; Ni 2.20 1.27 -1.57; Ni -2.80 1.30 -1.64; Ni -0.27 -3.08 -1.64; Ni 0.99 0.57 -3.71; Ni 0.99 3.49 -1.66; Ni 3.52 -0.89 -1.66; Ni -1.52 0.57 -3.71; Ni -0.27 -1.60 -3.71; Ni -1.53 3.50 -1.67; Ni 2.27 -3.08 -1.67"}, "other site 1": {"energy_over_the_lowest_site_eV": 0.099, "place": "an fcc hollow (above no atom of the second layer)", "nearest_neighbours_A": "3 Ni at 2.25", "height_over_the_clean_slab's_outermost_atom_A": 1.69, "most_displaced_atom_of_the_slab": "Ni, by 0.09 Å", "adatom's_Bader_charge_e": 0.83, "adatom's_Hirshfeld_moment_muB_along_the_top_layer's": -0.37, "change_in_the_work_function_eV": -1.04, "atoms_around_the_adatom_A": "Nb 0.00 0.00 0.00; Ni -1.32 -0.77 -1.66; Ni 1.33 -0.76 -1.65; Ni 0.01 1.53 -1.65; Ni -2.51 1.45 -1.64; Ni 0.00 -2.90 -1.64; Ni 2.52 1.45 -1.64; Ni -1.25 0.73 -3.72; Ni 0.00 -1.45 -3.72; Ni 1.26 0.73 -3.72; Ni -3.78 -0.73 -1.68; Ni -2.52 -2.91 -1.68"}}, "clean_surface": {"work_function_eV": {"RPBE": 4.86, "r²SCAN+rVV10": 4.98}, "top_layer's_d_band_centre_from_the_Fermi_level_eV": {"RPBE": {"Ni": -1.41}}, "largest_Hirshfeld_moment_of_an_atom_muB": {"RPBE": 0.71, "r²SCAN+rVV10": 0.84}}, "free_atom": {"moment_muB": {"RPBE": 5.0, "r²SCAN+rVV10": 5.0}}, "run_times": ["r²SCAN+rVV10 relaxation of a bulk metal in the DFT code (1 atoms): 9 s on 8 vCPUs (AMD EPYC).", "r²SCAN+rVV10 relaxation of a clean slab (64 atoms): 390 s on 16 vCPUs (AMD EPYC).", "RPBE relaxation of a bulk metal in the DFT code (1 atoms): 8 s on 8 vCPUs (AMD EPYC).", "RPBE relaxation of a clean slab, 2 runs (64 atoms): 31 to 157 s each on 16 vCPUs (AMD EPYC).", "search for sites and paths on the learned potential PET-OMat-S v1.0.0 (65 atoms): 124 s on 8 vCPUs (Intel Xeon).", "RPBE single points that steer the search in the DFT code, 2 runs (65 atoms): 228 to 247 s each on 16 vCPUs (AMD EPYC, Intel Xeon).", "search for sites and paths on the learned potential PET-OMat-S v1.0.0, corrected to the DFT points so far, 3 runs (65 atoms): 80 to 130 s each on 8 vCPUs (AMD EPYC).", "RPBE points that settle a minimum, and its search for lower states, in the DFT code, 2 runs (65 atoms): 278 to 298 s each on 16 vCPUs (AMD EPYC).", "RPBE points that settle a saddle, and its search for lower states, in the DFT code (65 atoms): 484 s on 16 vCPUs (Intel Xeon).", "RPBE single point of a clean slab, with the search for lower states, in the DFT code (64 atoms): 146 s on 16 vCPUs (AMD EPYC).", "RPBE states of a free atom in the DFT code (1 atoms): 17 s on 8 vCPUs (AMD EPYC).", "RPBE single points for the adatom's vibrations in the DFT code, 2 runs (65 atoms): 246 to 1,359 s each on 16 vCPUs (AMD EPYC, Intel Xeon).", "r²SCAN+rVV10 single point of a clean slab, with the search for lower states, in the DFT code (64 atoms): 299 s on 16 vCPUs (AMD EPYC).", "r²SCAN+rVV10 states of a free atom in the DFT code (1 atoms): 89 s on 8 vCPUs (AMD EPYC).", "r²SCAN+rVV10 points that settle a minimum, and its search for lower states, in the DFT code, 2 runs (65 atoms): 819 to 855 s each on 16 vCPUs (AMD EPYC).", "r²SCAN+rVV10 points that settle a saddle, and its search for lower states, in the DFT code (65 atoms): 3,139 s on 16 vCPUs (Intel Xeon)."]}